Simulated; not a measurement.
{"formula": "Ba2Mn2As2O", "space_group": "C2/m", "property": "surface energy and band edges", "of": {"face": "(2 0 -1)", "termination": "As, with Mn at 0.26 Å beneath it as cut"}, "method": {"name": "r²SCAN on a slab, with HSE06 for the band edges that are marked so", "program": "dft", "known_error": "Magnets with a gap are untested, and on ten faces of other crystals ionisation energies were on average 0.8 eV too low in r²SCAN and 0.4 eV off in HSE06, and up to 1.7 and 1.1 too low."}, "notes": ["The slab was started in the crystal's magnetic order, and no other was tried at the face.", "The band edges are the crystal's own, and leave out the face's states in the gap.", "The moments are sizes, for each element's outermost atoms, however deep those lie. Each is within a sphere whose radius is about 0.4 of its atom's shortest bond, so a change in that bond at the face changes the value by that alone.", "The slab's atoms weren't shaken in DFT, so any distortion that orders the orbitals at the face may have been missed. In our tests with a U on six faces whose ions have a choice of orbitals, shaking lowered two surface energies, by 12 and 23%.", "The slab is bare and stoichiometric. A learned potential (PET-OMat) chose its cut and starting positions, from which r²SCAN relaxed it, with its middle held. A reconstruction may have been missed.", "The remaining notes are on the crystal's structure and ground state.", "r²SCAN can choose the wrong magnetic order, or give one to a crystal that really has none."], "caution": "The crystal's structure or ground state is in some doubt; see the notes after the results.", "structure": {"cell": {"a": 12.038, "b": 4.199, "c": 7.53, "beta": 121.79}, "sites": [["Ba", "4i", 0.4509, 0, 0.7035], ["Mn", "4i", 0.1865, 0, 0.0677], ["As", "4i", 0.1895, 0, 0.7304], ["O", "2a", 0, 0, 0]], "relaxed_in": "r²SCAN", "starting_structure": "a calculated one from the Materials Project", "slab": {"atoms": 28, "thickness_A": 22.9, "surface_cell": {"a": 4.2, "b": 7.04, "gamma": 72.7}}}, "values": {"surface_energy_J_per_m2": 0.95, "ionisation_energy_eV": 4.38, "electron_affinity_eV": 3.22, "ionisation_energy_hse06_eV": 4.71, "electron_affinity_hse06_eV": 3.09, "gap_at_face_eV": 0.54, "filled_surface_states_above_valence_top_eV": 0.62, "tensile_surface_stress_averaged_over_directions_N_per_m": 0.1, "outer_atoms_move_out_from_slab_middle_A": {"As": -0.14}, "moment_within_spheres_of_topmost_atoms_μB": {"Mn": 3.73}, "their_moment_within_spheres_in_the_crystal_μB": {"Mn": 3.62}}, "ground_state": {"method": "r²SCAN", "program": "dft", "energy_above_hull_meV_per_atom": 0, "magnetic_order": "antiferromagnetic"}, "notes_on_the_results": {"notes": ["The cut breaks 14.2 Ba–As (3.48 Å) and 7.1 Mn–As (2.56 Å) bonds per nm², besides 7.1 Mn–Mn (3.07 Å) contacts, for the two new faces together.", "The remaining notes are on the crystal's structure and ground state.", "Without a U, the gap in r²SCAN of a compound with moments on an open d shell can be several times too narrow."]}, "run_times": {"this_property": ["The learned potential PET-OMat, first guess at the structure, which DFT may not use (7 atoms): 11 s on 4 vCPUs (AMD EPYC).", "The learned potential PET-OMat, screening and relaxations of candidate slabs, 3 runs (at most 96 atoms): from 26 s (1 face) to 2.1 min (14 faces) on 16 vCPUs (AMD EPYC), summing to 3.0 min.", "r²SCAN relaxation in a fixed cell, 6 runs (spin-polarised, cell with vacuum): from 25 s (14 atoms, 16 k-points, 5 steps) to 59 s (42 atoms, 6 k-points, 5 steps) on 16 vCPUs (AMD EPYC), summing to 3.9 min.", "r²SCAN single point, 5 runs (spin-polarised): from 27 s (14 atoms, 9 k-points, cell with vacuum) to 50 s (7 atoms, 168 k-points) on 4 vCPUs (AMD EPYC), summing to 3.1 min.", "r²SCAN single point, 7 runs (spin-polarised, cell with vacuum): from 22 s (21 atoms, 16 k-points) to 69 s (42 atoms, 12 k-points) on 16 vCPUs (AMD EPYC), summing to 4.9 min.", "r²SCAN single point with band energies, 3 runs (spin-polarised, cell with vacuum): from 82 s (21 atoms, 25 k-points, bands at 32 k-points) to 2.7 min (42 atoms, 12 k-points, bands at 20 k-points) on 16 vCPUs (AMD EPYC), summing to 5.8 min.", "r²SCAN single point with band energies (7 atoms, 45 k-points, bands at 1 k-point, spin-polarised): 11 s on 4 vCPUs (AMD EPYC).", "HSE06 single point with band energies (7 atoms, 45 k-points, bands at 4 k-points, spin-polarised): 40 s on 16 vCPUs (AMD EPYC).", "PBEsol+U single point (7 atoms, 24 k-points, spin-polarised): 10 s on 4 vCPUs (AMD EPYC).", "HSE06 single point, 4 runs (spin-polarised): from 83 s (7 atoms, 45 k-points) to 46 min (21 atoms, 16 k-points, cell with vacuum) on 16 vCPUs (AMD EPYC), summing to 87 min.", "Together these used 28 vCPU-hours.", "These runs were for 3 cuts of its faces together."]}}